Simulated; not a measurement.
{"step": "MoH2(EtCp)2* + H* → MoH2(EtCp)* + EtCpH*", "covered_by": "H*, 16 in the cell, or 9.1 a nm²", "abbreviations": {"EtCpH": "1-ethylcyclopentadiene, C7H10", "EtCp": "ethylcyclopentadienyl, C7H9"}, "face": "Mo(110)", "about": "Part of a network of reactions for the thermal atomic layer deposition of Mo on itself. The slab was cut from the crystal at rev-vdW-DF2's lattice (a = 3.149 Å), and is 6.7 Å thick, with its lowest 50% of atoms held. In rev-vdW-DF2's tests of this slab with Cl, CO and an adatom, a finer k-mesh than the energies' moved an energy of adsorption by up to 0.03 eV (1.5%), a wider cell (where the site was the same) by 0.02 eV (0.8%), and more held layers by 0.02 eV (0.9%), where the percentages are of those energies' mean size. ", "method": "Plane-wave PAW DFT in our DFT code. rev-vdW-DF2 made the structures and vibrations, from starts that learned potentials proposed, and r²SCAN+rVV10, optB88-vdW and RPBE are single points on those structures. optB88-vdW is close kin to rev-vdW-DF2, so their agreement shows little. RPBE has no dispersion, so it binds large fragments too weakly, to the slab and to each other. A star marks what is adsorbed. Energies are electronic, with no zero-point energy unless they say so. PET-MAD ran with D3 dispersion. The slab is Mo100, with its lowest 50 atoms held, in a cell of 1.75 nm² by 27.5 Å, with a dipole correction. Its k-mesh is 2×2 shifted for structures and 3×3 for energies, which are extrapolated from a Gaussian smearing of 0.2 eV. Each energy had a search for lower electronic states. rev-vdW-DF2's also tested for a magnet, and the other methods have spin only where it found one. In a bond or a structure the slab's atoms are marked (s) and the layer's (l), and z is from the slab's highest atom under the layer alone. Atoms count as bonded within 1.22 times the sum of their covalent radii plus 0.1 Å, and hollows of different stacking aren't told apart. Wavenumbers are with the slab held still, so by the reduced mass the stretch of a bond to one of its atoms is too low, by up to about half where that atom is much the lighter. The layer is held still too, so the stretch of a heavy atom's bond to one of its light atoms can be several times too low. The layer's copies are spectators, and whatever the equation names is added to them. Every structure has that same count, which stay whole on the slab but are arranged anew, and its energy is taken against the layer alone, as its own search arranged it, which needn't be the lowest way. What is added can squeeze the spectators into the rest of a small cell, which can cost more than on a wide face at this coverage. Only a metal atom that is added, bare or in a complex, may bond to spectators, and not if one of its ligands is their like. Any other bond to one counts as another species, and so as another step. Whether such a layer would form, or last at a process's temperature, isn't tested here. Each reactant and product is at its lowest found, in a cell of its own with the whole layer. But MoH2(EtCp)2* was sought by landing the free molecule, so a lower form may lie behind a barrier. A path may pass through such a form, and the values still count from the given one.", "the_layer_alone_in_rev-vdW-DF2": {"copies_by_their_bonds": {"H to 3 Mo": 16}}, "search": "The learned potential PET-MAD began 32 scans, tried tops in 64 further arrangements of the spectators, and refined the lowest. DFT tried 2 of its lowest paths, and a lower one may exist. Moves between sites, of the spectators too, are taken to be faster than the step.", "known_errors": ["Against 15 barriers of small molecules on Ru, Rh, Ir and NiAl, derived from measurements (three are those of functionals that match molecular beams, one of them RPBE), the mean absolute error was 0.41 eV (46% of the mean size) in rev-vdW-DF2, 0.50 (55%) in r²SCAN+rVV10, 0.35 (39%) in optB88-vdW and 0.16 (18%) in RPBE. On average rev-vdW-DF2 put the 7 from the gas 0.56 eV (77%) too low, the 5 splittings on the surface 0.29 eV (31%) too low and the 3 recombinations 0.28 eV (22%) too high. In rev-vdW-DF2, 29 differences between them of over 0.2 eV (0.87 on average) were 58% off, and 86% had the right sign. So rev-vdW-DF2 missed our pass mark (0.2 eV and 25%, with differences under 50% off and 85% right in sign). RPBE met it. Trends between faces are barely tested. No measured case had a halogen, a precursor or a large ligand, or was on Mo or a silicide.", "In all 26 whole reactions that were checked against tabulated enthalpies (of metal halides, carbonyls and RuO₄), all four methods put the way from the gaseous precursor to the film too far uphill, by a mean 1.6 to 1.9 eV a molecule (47% to 57% of the mean size). Their spread doesn't show this error, and how it's shared among the steps is unknown.", "That check is of clean faces. Among spectators only two values were checked, water's binding among O on Ru and CO's barrier to burning among O on Rh (with 0.44 of a layer, against the measured 0.5), and the mean absolute error was 0.18 eV (20% of the mean size) in rev-vdW-DF2, 0.33 (37%) in r²SCAN+rVV10, 0.18 (21%) in optB88-vdW and 0.27 (30%) in RPBE. These are too few for a pass.", "A lower arrangement may exist. A fragment that is no step's reactant has seldom had such a start.", "Of 161 random states and tops on covered faces, a search twice as long from another seed found one lower by over 0.1 eV for 29 (18%), by 1.12 eV at most, and only a higher one for 25. It found one for 1 of the 2 that had none.", "In 14 random cases with no spin in the narrower cells, VASP's r²SCAN+rVV10 gave the saddles' heights over their two ends within 0.008 eV of this program's on average (1.0% of their mean size), and 0.04 eV at worst."], "outcome": "The top is a saddle that was converged on DFT's forces, with a negative curvature along its mode. DFT relaxations from its two sides gave the structures before and after it. Those could stop at 0.05 eV/Å, so either may be a shelf and no true minimum. It's the highest point of a path of several stages, not all of which DFT followed.", "top_above_the_reactants_eV": {"covered": {"rev-vdW-DF2": 2.92, "r²SCAN+rVV10": 3.16, "optB88-vdW": 2.85, "RPBE": 2.97, "range": "0.31 eV, 10% of their mean size (0.31 eV without RPBE)"}}, "rates": {"about": "By transition-state theory, at kT/h over the highest in free energy of the top and the two sides, with no tunnelling, diffusion or count of equivalent paths. Where two fragments meet, a constant is per site, and is to be multiplied by both coverages. The adsorbate's atoms vibrate harmonically on a rigid slab, with imaginary modes and those under 50 cm⁻¹ raised to that, which understates the entropy of what is loosely bound. They leave out the layer's own vibrations and the entropy of its arrangements. The products apart have no energy here, so no rise to them is counted.", "°C": [200, 300, 400], "forward": {"rev-vdW-DF2_zero_point_change_to_the_top_eV": 0.0, "rev-vdW-DF2_prefactor_over_the_top_at_300_°C_per_s": "2.1e+12", "log10_rate_constant_per_s": {"rev-vdW-DF2": [-18.8, -13.4, -9.5], "r²SCAN+rVV10": [-21.3, -15.4, -11.3], "optB88-vdW": [-18.1, -12.8, -9.0], "RPBE": [-19.3, -13.8, -9.9], "range": [3.2, 2.6, 2.3], "range_without_RPBE": [3.2, 2.6, 2.3]}}}, "in_rev-vdW-DF2": {"apart": {"MoH2(EtCp)2*": "Mo to 4 Mo; C to 1 Mo (×2); C to 2 Mo (×2); C to 3 Mo; H to 1 Mo (×2)", "H*": "H to 3 Mo"}, "along_the_path": {"before": {"eV_against_the_top_on_the_structures_mesh": -0.72, "parting_Mo1–C12_Å": 2.4, "forming_C10–H36_Å": 2.42, "bonded": "Mo to 4 Mo; C to 1 Mo (×2); H to 1 Mo (×4); C to 2 Mo; H to 3 Mo"}, "top": {"eV_against_the_top_on_the_structures_mesh": 0.0, "parting_Mo1–C12_Å": 2.35, "forming_C10–H36_Å": 1.5, "bonded": "Mo to 4 Mo; C to 1 Mo (×2); H to 1 Mo (×3); C to 2 Mo; H to 2 Mo"}, "after": {"eV_against_the_top_on_the_structures_mesh": -0.2, "parting_Mo1–C12_Å": 2.31, "forming_C10–H36_Å": 1.17, "bonded": "Mo to 4 Mo; C to 1 Mo; H to 1 Mo (×3); C to 2 Mo (×2); H to 2 Mo"}}, "at_the_top": {"bonds_to_the_slab_Å": {"Mo1–Mo(s)": [2.82, 2.94, 3.19, 3.34], "C6–Mo(s)": [2.49], "H8–Mo(s)": [1.97], "C9–Mo(s)": [2.38, 2.54], "C16–Mo(s)": [2.44], "H17–Mo(s)": [2.11], "H34–Mo(s)": [1.94], "H35–Mo(s)": [1.87, 2.16]}, "own_bonds_Å": {"C2–C6": 1.53, "C6–H8": 1.18, "C6–C9": 1.52, "Mo1–C10": 2.42, "C9–C10": 1.53, "Mo1–C12": 2.35, "C10–C12": 1.46, "C12–C14": 1.43, "C9–C16": 1.49, "C14–C16": 1.39, "C18–C22": 1.53, "Mo1–C25": 2.41, "C22–C25": 1.5, "Mo1–C26": 2.37, "C25–C26": 1.42, "Mo1–C28": 2.34, "C26–C28": 1.43, "Mo1–C30": 2.36, "C28–C30": 1.43, "Mo1–C32": 2.38, "C25–C32": 1.44, "C30–C32": 1.41, "Mo1–H34": 1.79, "Mo1–H35": 1.93, "Mo1–H36": 1.85}, "bader_charge_e": -0.9, "bader_charges_e": {"Mo1": 0.98, "C2": 0.03, "C6": -0.03, "C9": -0.26, "C10": -0.14, "C12": -0.16, "C14": -0.03, "C16": -0.2, "C18": 0.03, "C22": 0.07, "C25": -0.1, "C26": -0.13, "C28": -0.17, "C30": -0.11, "C32": -0.13}, "work_function_eV": {"the_layer_alone": 4.84, "with_it": 3.63}, "wavenumbers_cm-1": "871i 54 64 78 81 92 103 104 119 147 158 166 191 194 210 226 242 252 269 286 302 329 341 359 400 419 431 570 571 581 582 601 638 670 724 756 759 768 793 804 808 815 821 854 861 883 899 905 919 945 970 974 987 1011 1026 1028 1037 1042 1047 1052 1055 1067 1085 1120 1192 1198 1208 1219 1239 1243 1270 1295 1302 1331 1333 1353 1354 1365 1367 1405 1413 1427 1429 1436 1444 1449 1454 1457 1468 1537 2066 2620 2909 2937 2949 2955 2972 3008 3011 3012 3020 3028 3071 3107 3119 3142 3144 3146", "to_the_nearest_spectators_Å": ["H29–H(l) 2.11", "H29–H(l) 2.17", "H27–H(l) 2.37"]}}, "notes": ["Some of the clean face's values are from a cell of another width.", "The clean face's top is no saddle."], "doubts": ["Some of these results are doubtful; see the notes after them."], "notes_on_the_results": {"doubts": ["MoH2(EtCp)2* has a ring that lies on the surface, and holds its Mo by only one carbon, so it's well on the way to splitting.", "MoH2(EtCp)2* on the clean face has a ring that lies on the slab, and holds its Mo by only one carbon, so it's well on the way to splitting.", "On PET-MAD 36 of 112 starts of MoH2(EtCp)2* on the clean face broke up, so it may split as it lands. Its state is only the lowest that stayed whole.", "Past the top the new bond has formed, but the products are still joined. DFT didn't follow the rest of the way, so the barrier may be too low."]}, "run_times": ["a search for a fragment's layers with the learned potential PET-MAD (142 atoms): 2,122 s on 16 vCPUs (AMD EPYC).", "anneals by molecular dynamics, and relaxations with a learned potential, and not DFT (116 atoms): 119 s on one shared H100.", "relaxations with a learned potential, and not DFT (116 atoms): 2 s on one shared H100.", "rev-vdW-DF2 relaxation of a slab in our DFT code, 4 runs (116 atoms): 77 to 88 s each on 16 vCPUs (AMD EPYC).", "rev-vdW-DF2 single point on a slab in our DFT code, with a search for lower electronic states, 2 runs (116 atoms): 53 to 385 s each on 16 vCPUs (AMD EPYC).", "a search for a fragment's poses with the learned potential PET-MAD (135 atoms): 2,221 s on 16 vCPUs (Intel Xeon).", "a search for a step's saddles with the learned potential PET-MAD, 2 runs (136 to 152 atoms): 3,893 to 5,912 s each on 16 vCPUs (AMD EPYC).", "a search for a fragment's poses among spectators with the learned potential PET-MAD (151 atoms): 2,245 s on 16 vCPUs (Intel Xeon).", "rev-vdW-DF2 search for a saddle and its ends in our DFT code, with the learned potential PET-MAD choosing the steps (152 atoms): 2,711 s on 16 vCPUs (AMD EPYC).", "a run of our DFT code that needed more memory, 2 runs (116 to 152 atoms): 336 to 600 s each on 16 vCPUs (AMD EPYC).", "rev-vdW-DF2 single point on a slab in our DFT code, with a search for lower electronic states, 2 runs (116 to 152 atoms): 285 to 342 s each on 32 vCPUs (AMD EPYC).", "r²SCAN+rVV10 single point on a slab in our DFT code, with a search for lower electronic states, 2 runs (116 to 152 atoms): 352 to 605 s each on 16 vCPUs (AMD EPYC, Intel Xeon).", "optB88-vdW single point on a slab in our DFT code, with a search for lower electronic states, 2 runs (116 to 152 atoms): 93 to 151 s each on 16 vCPUs (AMD EPYC).", "RPBE single point on a slab in our DFT code, with a search for lower electronic states, 2 runs (116 to 152 atoms): 80 to 473 s each on 16 vCPUs (AMD EPYC, Intel Xeon).", "rev-vdW-DF2 force constants of an adsorbate by finite differences in our DFT code, 6 runs (152 atoms): 1,401 to 3,045 s each on 16 vCPUs (AMD EPYC, Intel Xeon)."]}